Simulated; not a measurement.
{"formula": "NaCaTaO4", "space_group": "Cmcm", "property": "band gap", "method": {"name": "HSE06, without phonons or spin–orbit coupling, but for the values that name the coupling", "program": "dft"}, "notes": ["The change that spin–orbit coupling makes to the gap is from HSE06 made self-consistent with it.", "Coordinates of k are in the reciprocal axes of the conventional cell."], "values": {"band_gap_eV": 5.6, "gap_type": "indirect", "valence_top_at": "zone-boundary point k = (0, 1, 0)", "conduction_bottom_at": "Γ", "least_direct_gap_eV": 5.68, "least_direct_gap_at": "Γ", "band_gap_with_spin_orbit_eV": 5.6, "least_direct_gap_with_spin_orbit_eV": 5.68}, "structure": {"cell": {"a": 6.158, "b": 9.583, "c": 7.151}, "sites": [["Na", "4c", 0, 0.3215, 0.25], ["Ca", "4a", 0, 0, 0], ["Ta", "4c", 0, 0.6482, 0.25], ["O", "8f", 0, 0.2393, 0.5431], ["O", "8g", 0.2435, 0.5305, 0.25]], "relaxed_in": "r²SCAN", "starting_structure": "a calculated one from the Open Quantum Materials Database"}, "ground_state": {"method": "r²SCAN", "program": "dft", "energy_above_hull_meV_per_atom": 75, "band_gap_eV": 4.65, "band_gap_with_spin_orbit_eV": 4.64, "magnetic_order": "none"}, "notes_on_the_results": {"on_the_method": {"known_error": "In our tests on 35 oxides of early transition metals to which it gave over 4 eV, HSE06's gap was always wider than the measured one, mostly an edge of absorption, by 1.0 eV on average."}}, "run_times": {"this_property": ["HSE06 single point with band energies, 2 runs (14 atoms): 10 s (3×3×3 k-mesh, bands at 1 k-point) and 17 s (36 k-points, bands at 2 k-points) on 16 vCPUs (Intel Xeon).", "HSE06+SOC single point with band energies (14 atoms, 3×3×3 k-mesh, bands at 1 k-point): 42 s on 16 vCPUs (Intel Xeon).", "Together these used 18 vCPU-minutes."]}}